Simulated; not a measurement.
{"formula": "La2IrIn", "space_group": "Cmcm", "property": "plasma frequency and Fermi velocity", "method": {"name": "r²SCAN", "program": "The DFT code and BoltzTraP2 26.3.1", "known_error": "In our tests on 28 metals, its plasma frequencies missed the measured ones by 13% in the median and were mostly too high, most of all in the magnets Fe and FeSn, at 1.7 and 2.6 times the measured."}, "notes": ["BoltzTraP2 interpolated the bands from 1065 irreducible k-points. The sums over the Fermi surface are at 300 K, without spin–orbit coupling. The plasma frequency is Drude's, unscreened. All electrons are taken to have one mean free path λ, which isn't calculated. Correlations that make electrons heavier are left out."], "structure": {"cell": {"a": 4.112, "b": 15.382, "c": 7.357}, "sites": [["La", "8f", 0, 0.1443, -0.0015], ["Ir", "4c", 0, 0.6867, 0.25], ["In", "4c", 0, 0.5021, 0.25]], "relaxed_in": "r²SCAN", "starting_structure": "a calculated one from the Alexandria database"}, "values": {"plasma_frequency_eV": 3.23, "rms_fermi_velocity_1e5_m_per_s": 4.5, "resistivity_times_mean_free_path_1e-16_ohm_m2": 24.2, "lowest_plasma_frequency_eV": 2.11, "highest_plasma_frequency_eV": 3.81, "resistivity_times_mean_free_path_along_best_axis_1e-16_ohm_m2": 19.9, "resistivity_times_mean_free_path_along_worst_axis_1e-16_ohm_m2": 41.7}, "ground_state": {"method": "r²SCAN", "program": "dft", "energy_above_hull_meV_per_atom": 3, "magnetic_order": "none"}, "notes_on_the_results": {"notes": ["The plasma frequency is 3.81 eV along c, 3.51 along a and 2.11 along b, with a root mean square of 3.23. On their own k-mesh, these sums have 0.57 states per eV and atom at the Fermi level.", "The resistivity times λ is 19.9 × 10⁻¹⁶ Ω m² along a, 20.2 along c and 41.7 along b, with a harmonic mean of 24.2."]}, "run_times": {"this_property": ["r²SCAN single point with band energies (8 atoms, 192 k-points, bands at 80 k-points): 30 s on 4 vCPUs (AMD EPYC).", "r²SCAN single point with band energies, 6 runs (8 atoms, 192 k-points): from 10 s (bands at 195 k-points) to 36 s (bands at 1,065 k-points) on 16 vCPUs (AMD EPYC), summing to 1.9 min.", "BoltzTraP2, band interpolation and Boltzmann transport, 4 runs (8 atoms, 7 bands): from 4 s (80 irreducible k-points) to 9 s (1,065 irreducible k-points) on 4 vCPUs (AMD EPYC), summing to 23 s.", "Together these used 34 vCPU-minutes."]}}